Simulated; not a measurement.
{"formula": "MgGa2GeO6", "space_group": "C2/c", "property": "electric field gradients and quadrupole couplings", "method": {"name": "r²SCAN", "program": "dft", "known_error": "In our tests on 74 crystals, 83 quadrupole couplings of various elements lay typically 10% from the measured ones, and within 25% four times in five, though small ones can be far off."}, "notes": ["The gradients are for atoms at rest. Vzz is the tensor's principal value of largest size. A coupling is the size of eQVzz/h, for the isotope's tabulated quadrupole moment Q (Stone, IAEA, INDC(NDS)-0833, 2021). A site's number counts its element's sites in the structure's order.", "The remaining notes are on the crystal's structure and ground state.", "The gap in r²SCAN is typically 20 to 30% too narrow, by our tests."], "caution": "Some of these results are doubtful; see the notes after them.", "values": {"sites": {"Mg": {"Vzz_1e21_V_per_m2": -1.78, "asymmetry": 0.66, "isotope": "25Mg", "quadrupole_coupling_size_MHz": 8.54, "highest_NQR_line_MHz": 2.39}, "Ga": {"Vzz_1e21_V_per_m2": -5.77, "asymmetry": 0.75, "Vzz_axis": "at 17° to its shortest bond (to O)", "isotope": "69Ga", "quadrupole_coupling_size_MHz": 23.9, "highest_NQR_line_MHz": 13.0}, "Ge": {"Vzz_1e21_V_per_m2": -8.49, "asymmetry": 0.19, "isotope": "73Ge", "quadrupole_coupling_size_MHz": 40.2, "highest_NQR_line_MHz": 6.68}, "O1": {"Vzz_1e21_V_per_m2": -10.3, "asymmetry": 0.99, "isotope": "17O", "quadrupole_coupling_size_MHz": 6.35, "highest_NQR_line_MHz": 1.68}, "O2": {"Vzz_1e21_V_per_m2": 5.68, "asymmetry": 0.94, "isotope": "17O", "quadrupole_coupling_size_MHz": 3.52, "highest_NQR_line_MHz": 0.939}, "O3": {"Vzz_1e21_V_per_m2": 6.9, "asymmetry": 0.5, "isotope": "17O", "quadrupole_coupling_size_MHz": 4.27, "highest_NQR_line_MHz": 1.23}}}, "structure": {"cell": {"a": 9.076, "b": 10.339, "c": 5.5, "beta": 114.21}, "sites": [["Mg", "4e", 0, 0.0986, 0.25], ["Ga", "8f", 0.1383, 0.4182, 0.1787], ["Ge", "4e", 0, 0.8155, 0.25], ["O", "8f", 0.1076, 0.2434, 0.0726], ["O", "8f", 0.1174, 0.4293, 0.4961], ["O", "8f", 0.1234, 0.0747, 0.6673]], "relaxed_in": "r²SCAN", "starting_structure": "a calculated one from the Alexandria database"}, "ground_state": {"method": "r²SCAN", "program": "dft", "energy_above_hull_meV_per_atom": 126, "magnetic_order": "none"}, "notes_on_the_results": {"notes": ["By Löwdin's projections, Ga's p orbital along the axis of Vzz holds 0.43 electrons, and the two across it 0.42 each on average. These counts move charge from anions to cations, so they compare only between sites with like neighbours, and to about 0.03 electron. In our tests an imbalance of under 0.2 electron followed the gradient poorly.", "Where the asymmetry is near 1, Vzz's sign and axis say little."]}, "run_times": {"this_property": ["r²SCAN single point with electric field gradients (20 atoms, 175 k-points): 7 s on 16 vCPUs (AMD EPYC).", "r²SCAN single point (20 atoms, 175 k-points): 11 s on 16 vCPUs (AMD EPYC).", "Together these used 4.8 vCPU-minutes."]}}